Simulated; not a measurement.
{"formula": "AgH2As3O9", "space_group": "P-1", "property": "refractive index and optical absorption", "method": {"name": "r²SCAN by independent particles, moved to HSE06's gap, without excitons, local fields, phonons or spin–orbit coupling", "program": "dft", "known_error": "In our tests on 54 crystals with direct gaps over 1.2 eV, it missed the refractive index measured below the gap by 3% on average, while Abbe numbers were about a quarter too high, and absorption near the edge was often only half the measured."}, "notes": ["The onsets share the error of HSE06's gap. In our tests on 80 compounds of Cu or Ag, HSE06 missed the measured gap by 0.35 eV on average, and was usually too narrow.", "The remaining notes are on the crystal's structure and ground state.", "r²SCAN puts Cu's and Ag's filled d levels too high, so such a compound's gap is typically 0.8 to 1.5 eV too narrow, and can close."], "structure": {"cell": {"a": 7.197, "b": 7.673, "c": 7.914, "alpha": 110.82, "beta": 106.55, "gamma": 105.59}, "sites": [["Ag", "2i", 0.2012, 0.175, 0.4598], ["H", "2i", 0.1463, 0.8179, 0.8944], ["H", "2i", 0.3669, 0.6303, 0.5719], ["As", "2i", 0.1278, 0.6501, 0.3319], ["As", "2i", 0.3166, 0.1685, 0.0484], ["As", "2i", 0.3441, 0.564, 0.0234], ["O", "2i", 0.099, 0.8541, 0.4566], ["O", "2i", 0.1054, 0.5561, 0.8534], ["O", "2i", 0.1159, 0.9308, 0.8815], ["O", "2i", 0.1853, 0.316, 0.0016], ["O", "2i", 0.2174, 0.5319, 0.4637], ["O", "2i", 0.3073, 0.715, 0.2356], ["O", "2i", 0.405, 0.2095, 0.281], ["O", "2i", 0.4122, 0.4332, 0.8207], ["O", "2i", 0.4888, 0.8131, 0.0394]], "relaxed_in": "r²SCAN", "starting_structure": "a measured one from the Crystallography Open Database"}, "values": {"refractive_index_at_long_wavelengths": 1.79, "electronic_permittivity": 3.2, "refractive_index_at_589_nm": 1.82, "refractive_index_at_589_nm_by_polarisation": {"at 51° from c": 1.8, "at 31° from b": 1.82, "at 37° from a": 1.85}, "birefringence_at_long_wavelengths": 0.041, "birefringence_at_589_nm": 0.054, "abbe_number": 28, "onset_of_direct_absorption_at_1_per_μm_eV": 3.31, "onset_above_band_gap_eV": 0.56, "onset_of_direct_absorption_at_10_per_μm_eV": 5.52, "direct_absorption_at_589_nm_per_μm": 0, "efficiency_of_an_ideal_solar_cell_0.5_μm_thick_by_direct_absorption_percent": 2.7}, "ground_state": {"method": "r²SCAN", "program": "dft", "energy_above_hull_meV_per_atom": 0, "magnetic_order": "none"}, "notes_on_the_results": {"notes": ["Every transition is moved up by 1.32 eV, which makes the least direct gap 2.82 eV, as in HSE06. The band gap in HSE06 is 2.75 eV, and without phonons nothing is absorbed between the two.", "The transition across r²SCAN's least direct gap, at Γ, is forbidden or nearly so: its Kane energy 2|p|²/m is under 0.01 eV. The first transition at that point whose mean Kane energy is 1 eV or more lies 2.79 eV higher.", "Direct absorption that is under 1 per μm, but can still matter in a thick piece, begins at the least direct gap of 2.82 eV.", "Some polarisation reaches 1 per μm at 3.14 eV, and at 3.54 eV all of them do, a spread of 0.40 eV. The first polarisation lies at 35° from a and the last at 49° from c, 87° apart.", "Up to 10 eV, the mean ε₂, smoothed, has peaks of 0.53 at 4.7 eV, 2.3 at 8.3 eV and 2.2 at 9.5 eV.", "Sunlight (AM1.5G) offers 3.6 mA/cm² above the band gap of 2.75 eV, of which a film 500 nm thick on a mirror, with no reflection at its front, absorbs 1.2 by direct transitions. With only the radiative loss of a perfect absorber with that gap, a film's efficiency would be 2.7%."]}, "run_times": {"this_property": ["HSE06 single point with band energies (30 atoms, 48 k-points, bands at 5 k-points): 69 s on 32 vCPUs (AMD EPYC).", "r²SCAN single point with independent-particle optics, 2 runs (30 atoms, 48 k-points): 17 s (1 k-point for the optics, 41 empty bands) and 6.8 min (81 empty bands) on 16 vCPUs.", "Together these used 2.5 vCPU-hours."]}}